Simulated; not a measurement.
{"step": "Ga–H + H on an anion → bare Ga + H₂, in a cell of charge +1", "site": "a dangling bond on Ga, backed by three N", "place": "0.7 Å into the GaN from interface 1, the Ga face, (0001), of GaN under SiO₂", "stack": "SiO₂ on the polar faces of GaN", "series": ["the step X–H + H on an anion → bare X + H₂, in a cell of charge +1 (X is the site's own atom), at the dangling bonds in a stack of SiO₂ on the polar faces of GaN"], "model": "The clean cell has 266 atoms and is 11.5 × 11.5 Å in the plane. It repeats 12 Å of GaN and 13 Å of amorphous SiO₂, with no vacuum. In the plane the GaN has r²SCAN's lattice constant (a = 3.184 Å). The film is one small, fully bonded network of about 2.3 g/cm³, which stands in for the glass. Interface 1 has 12 Ga–O bonds to the film. Interface 2 has seven N–Si and four N–Ga bonds to the film, with four Ga atoms in the film beside it. Both faces' bonding was chosen by counting electrons, to fill every bond and to offset the crystal's polarisation. The cell has one threefold Ga atom and three threefold O atoms. The cell is one of 48 networks that were annealed by switching bonds under a model of springs, with six H atoms on chosen sorts of site. The learned potential PET-MAD relaxed the lowest, and r²SCAN chose among eight for a low energy, a clean gap, a small field in the channel and a usual density. The cell was aged until 47 anneals and pushes with PET-MAD proposed nothing that r²SCAN put 0.01 eV lower. r²SCAN then relaxed its atoms and its period. A real interface has many local structures, and this is only one.", "method": "Plane-wave PAW DFT in our DFT code, with waves that fade out about a cutoff of 510 eV and end at 561, the one k-point (¼, ¼, ¼) and 0.01 eV of Gaussian smearing. A model of springs sketched routes for this step, with its possible partners and the sides from which they meet. A learned potential followed those, and proposed 4 routes. The meta-GGA r²SCAN took a single point at each one's top, and relaxed the ends of the lowest 3, with all atoms free in a fixed lattice. It ran a climbing-image nudged elastic band of five inner images on 2 of them, and the one with about the lowest top is given, with a preference for the named bonds and for low ends. The screened hybrid HSE06 then relaxed that route's ends and band again. The values in the double range-separated hybrid HISS are single points on HSE06's structures. A charge's periodic images are removed by this study's own solution of Komsa and Pasquarello's model for layered dielectrics. A band edge is the bulk's in the same functional, lined up by the potential in its layer. Every functional's start, top and end were solved with a search for lower electronic states. This is one step at one site of one model, and another mechanism can be lower. The energies have no vibrations, tunnelling or temperature.", "known_errors": "Against 10 measured activation energies of H₂'s reaction with dangling bonds and of the H's loss, with zero-point terms, HSE06 was 0.35 eV off on average (16% of their size). That missed our marks, but beat predicting no change between like cases. The others' mean misses were: HISS 0.36 eV (17%), r²SCAN 0.39 eV (18%). At the Si and Ge of a channel, its barriers counted from H₂ in the gas were on average 0.33 eV too low (21%), and its energies to free an H atom 0.48 eV too high (18%). Some of the measured barriers count from H₂ dissolved in the oxide, which could move that first error by 0.1 eV (6%) either way. Those are all in Si, SiGe, SiC or SiO₂, and no other material's, passivant's or step's energy was checked. This stack's HSE06 barrier for holes from GaN into amorphous SiO₂, at its (0001) face, is 1.16 eV (53%) under the median of 4 laboratories' measurements, which span 1.4 eV. This stack's HSE06 barrier for holes from GaN into amorphous SiO₂, at its (000-1) face, is 1.60 eV (60%) under the median of 2 laboratories' measurements, which span 1.1 eV. This stack's HSE06 barrier for electrons from GaN into amorphous SiO₂, at its (0001) face, is 0.31 eV (11%) over one laboratory's measurement. This stack's HSE06 barrier for electrons from GaN into amorphous SiO₂, at its (000-1) face, is 1.10 eV (52%) over one laboratory's measurement. In 162 cases drawn at random, a wider search from another seed found a top over 0.1 eV lower in r²SCAN for 11, by up to 1.05 eV (65% of its barrier). In 124 cases, VASP's r²SCAN barrier on the same structures differed by 0.01 eV on average (0.9%). A site alone was relaxed once from the clean stack's structure, with no search for lower forms. ", "notes": ["In HSE06 the program warned that an end may lie above its minimum, which would make the barrier from it too low.", "In HSE06 and r²SCAN the end lies under 0.03 eV below the top, and so is hardly a minimum.", "An H lies between its bonds at only one of HSE06's and r²SCAN's tops. So r²SCAN's zero-point terms may not suit the hybrids' barriers, and neither the hybrids' rates nor an isotope ratio is given."], "conventions": "The reaction energy is the end's less the start's. Each is this route's own local minimum, with the reactants or the products side by side, and their lowest form can lie well under it. Atoms keep their numbers in the clean stack, but for added ones and the site's own H, which follow those, and z runs across the layers. Each near atom is given in one periodic image, so a bond may cross the cell's edge. An IAO charge is an atom's charge in our DFT code's intrinsic atomic orbitals. This thin cell's gap is wider than the bulk's, so it can hold a carrier on atoms that it would leave in a thick layer.", "bonds_in_HSE06": {"broken": ["Ga141–H267", "O152–H268"], "formed": ["Ga149–O152", "H267–H268"]}, "barrier_eV": {"HSE06": 0.54, "HISS": 0.64, "r²SCAN": 0.47}, "reverse_barrier_eV": {"HSE06": 0.0, "HISS": 0.0, "r²SCAN": 0.01}, "reaction_energy_eV": {"HSE06": 0.54, "HISS": 0.64, "r²SCAN": 0.46}, "eV over the neutral dangling bond alone, H₂ in the gas and a hole at the valence edge of GaN": {"start": {"HSE06": -3.54, "HISS": -4.19, "r²SCAN": -2.84}, "top": {"HSE06": -3.0, "HISS": -3.55, "r²SCAN": -2.37}, "end": {"HSE06": -3.0, "HISS": -3.55, "r²SCAN": -2.38}}, "agreement_of_the_functionals": {"spread_of_the_barrier": "0.17 eV, or 31% of HSE06's barrier", "all_give_the_reaction_energy_one_sign": true}, "paths": {"HSE06": {"distance_along_it_angstrom": [0.0, 0.36, 0.66, 1.04, 1.55, 2.13, 2.66], "uncorrected_energy_eV": [0.0, 0.03, 0.21, 0.56, 0.52, 0.55, 0.54], "lengths_angstrom": {"Ga141–H267": [1.56, 1.56, 1.61, 1.78, 1.92, 1.97, 2.03], "Ga149–O152": [3.29, 3.25, 3.19, 3.17, 3.08, 2.61, 2.19], "O152–H268": [0.98, 0.99, 1.07, 1.48, 1.88, 1.98, 2.1], "H267–H268": [1.64, 1.48, 1.22, 0.86, 0.79, 0.78, 0.77]}}, "r²SCAN": {"distance_along_it_angstrom": [0.0, 0.47, 0.86, 1.33, 1.77, 2.16, 2.67], "uncorrected_energy_eV": [0.0, 0.06, 0.44, 0.46, 0.47, 0.48, 0.46], "lengths_angstrom": {"Ga141–H267": [1.55, 1.57, 1.71, 1.88, 1.93, 1.97, 2.03], "Ga149–O152": [3.3, 3.23, 3.18, 3.15, 2.9, 2.55, 2.17], "O152–H268": [0.98, 1.01, 1.33, 1.78, 1.92, 1.99, 2.11], "H267–H268": [1.63, 1.38, 0.95, 0.8, 0.78, 0.78, 0.77]}}}, "hydrogen's_vibrations_in_r²SCAN": {"moving_atoms_with_all_others_held": ["H267", "H268"], "harmonic_modes_per_cm": {"start": [430, 614, 827, 1082, 1957, 3253], "top": [380, 428, 578, 800, 930, 3850], "end": [377, 401, 526, 757, 863, 3942]}, "note": "The top's unstable mode needs atoms that are held here, so it isn't among these, and the top's zero-point term keeps a mode too many.", "zero_point_energy_to_add_eV": {"barrier": {"H": -0.074, "D": -0.052}, "reverse_barrier": {"H": 0.006, "D": 0.004}, "reaction_energy": {"H": -0.08, "D": -0.057}}}, "rates": {"about": "Estimates as (kT/h) exp(−barrier/kT), with any zero-point term above, and with no entropy or tunnelling. They are for atoms that already lie as at that end, so the supply of a reactant isn't in them. A barrier under 0.15 eV has none, nor has a path with no top between its ends, or an end that is held or that lies over a dip. The isotope ratio is from the harmonic partition functions of the modes above. An error of 0.1 eV is a factor of 18 at 125 °C, and of 6 at 400 °C.", "forward at 125 °C": {"log10_per_second": {"r²SCAN": 7.9}}, "forward at 400 °C": {"log10_per_second": {"r²SCAN": 10.2}}}, "electrons_in_HSE06": {"gap of GaN, eV": 3.21, "start": {"iao_charges": {"H267": -0.14, "H268": 0.42, "Ga141": 0.69, "O152": -0.73}}, "top": {"iao_charges": {"H267": -0.05, "H268": 0.23, "Ga141": 0.86, "O152": -0.83}}, "end": {"iao_charges": {"H267": 0.08, "H268": 0.09, "Ga141": 0.89, "O152": -0.83}}}, "ends_in_HSE06": {"start": [{"atom": "H267", "bonds_angstrom": {"Ga141": 1.555}}, {"atom": "H268", "bonds_angstrom": {"O152": 0.979}}, {"atom": "Ga141", "bonds_angstrom": {"H267": 1.555, "N125": 1.932, "N126": 1.965, "N123": 1.988}, "bond_angles_degrees": [103.5, 107.1, 107.3, 107.8, 113.3, 117.2]}, {"atom": "O152", "bonds_angstrom": {"H268": 0.979, "Si201": 1.692, "Ga148": 1.962}, "bond_angles_degrees": [113.4, 121.0, 124.5]}], "end": [{"atom": "H267", "bonds_angstrom": {"H268": 0.773}}, {"atom": "H268", "bonds_angstrom": {"H267": 0.773}}, {"atom": "Ga141", "bonds_angstrom": {"N125": 1.866, "N123": 1.879, "N126": 1.893}, "bond_angles_degrees": [113.7, 114.6, 115.8]}, {"atom": "O152", "bonds_angstrom": {"Si201": 1.647, "Ga148": 1.94, "Ga149": 2.186}, "bond_angles_degrees": [89.6, 120.0, 124.3]}]}, "near_atoms_in_HSE06_angstrom": {"start": {"H268": [-0.44, -0.5, 0.3], "H267": [0.77, 0.54, -0.07], "O152": [-1.24, -0.99, 0.04], "Ga141": [1.02, 0.67, -1.6], "N123": [-0.73, 0.19, -2.39], "Ga148": [-1.22, -1.59, -1.82], "Si201": [-2.61, -1.01, 1.04], "O259": [1.89, -0.9, 1.94], "H156": [1.8, -2.42, -0.08], "O219": [2.29, 1.66, 1.52], "O260": [-2.55, 0.34, 1.93], "Ga149": [-2.06, 1.46, -2.01], "N125": [2.34, -0.57, -2.27], "O154": [0.59, 3.35, 0.28], "Ga138": [1.86, -2.36, -1.61], "Si197": [3.05, 0.26, 1.75], "N126": [1.49, 2.45, -2.28], "Si178": [1.51, 3.08, 1.57], "O242": [-2.39, -2.3, 1.93], "O247": [-3.87, -1.06, 0.1], "Ga142": [0.24, 3.72, -1.45], "Ga143": [4.05, -0.08, -1.42], "N130": [-2.97, -2.14, -2.33], "Ga146": [-4.29, -0.88, -1.64], "Ga110": [2.35, -0.57, -4.2], "N96": [1.04, 0.7, -4.91], "Ga111": [1.46, 2.46, -4.24]}, "top, those over 0.1 Å from the start": {"H268": [0.0, 0.0, 0.0], "H267": [0.7, 0.51, 0.0], "O152": [-1.19, -0.87, -0.01], "Ga141": [1.0, 0.68, -1.75], "Si201": [-2.5, -0.96, 0.97], "O219": [2.25, 1.62, 1.43]}, "end, those over 0.1 Å from the start": {"H268": [0.32, 0.33, -0.06], "H267": [0.95, 0.74, 0.12], "O152": [-1.65, -0.34, -0.3], "Ga141": [1.05, 0.67, -1.91], "N123": [-0.66, 0.16, -2.5], "Si201": [-2.71, -0.8, 0.88], "O260": [-2.7, 0.44, 1.91], "Ga149": [-2.02, 1.26, -1.73], "O242": [-2.19, -2.14, 1.6], "O247": [-4.12, -1.06, 0.17]}}, "other_routes_in_r²SCAN": ["Its top lies 0.13 eV over the given one's."], "run_times": ["r²SCAN relaxation in our DFT code (266 atoms): 59 s on 16 vCPUs (AMD EPYC).", "r²SCAN single point with a search for lower states in our DFT code, 5 runs (265 to 267 atoms): 203 to 446 s each on 16 vCPUs (AMD EPYC, Intel Xeon).", "sketches of the reaction's routes from a model of springs: 8 s on 2 vCPUs (AMD EPYC).", "searches for saddles and their ends with a learned potential, and not DFT (267 atoms): 140 s on one shared H100.", "r²SCAN single point in our DFT code, 4 runs (267 atoms): 60 to 83 s each on 16 vCPUs (Intel Xeon).", "r²SCAN relaxation of a reaction's end in our DFT code, 7 runs (265 to 267 atoms): 80 to 240 s each on 16 vCPUs (AMD EPYC, Intel Xeon).", "r²SCAN elastic band in our DFT code, 2 runs (267 atoms): 569 to 846 s each on 16 vCPUs (AMD EPYC, Intel Xeon).", "HSE06 relaxation in our DFT code (266 atoms): 371 s on 16 vCPUs (AMD EPYC).", "HSE06 single point with a search for lower states in our DFT code, 5 runs (265 to 267 atoms): 35 to 41 s each on one H200.", "HSE06 relaxation of a reaction's end in our DFT code (267 atoms): 353 s on 16 vCPUs (AMD EPYC).", "HSE06 relaxation of a reaction's end in our DFT code, 2 runs (265 to 267 atoms): 15 to 21 s each on one H200.", "HSE06 elastic band in our DFT code (267 atoms): 104 s on one H200.", "HISS single point with a search for lower states in our DFT code, 5 runs (265 to 267 atoms): 51 to 93 s each on one H200.", "r²SCAN displacements of hydrogen in our DFT code, 3 runs (267 atoms): 308 to 461 s each on 16 vCPUs (AMD EPYC, Intel Xeon)."]}